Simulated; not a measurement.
{"title": "The residual resistivity of CuAl2 (θ phase) with B between the sites, 2.9 for each 100 of all its sites", "composition, at.%": {"Cu": 32.4, "Al": 64.8, "B": 2.8}, "the perfect crystal": "CuAl2 (θ phase), I4/mcm (140)", "series": ["The residual resistivity of CuAl2 (θ phase) with B between the sites", "The residual resistivity of CuAl2 (θ phase) with defects, about 3 for each 100 of all the crystal's sites", "The residual resistivity of conductors with B between the sites, about 3 for each 100 of all the crystal's sites"], "method": "The Kubo–Greenwood formula, summed by our own script on the levels and velocities of plane-wave PAW DFT in VASP 6.6.1, in r²SCAN, PBEsol and LDA, all on structures that PBEsol relaxed at 520 eV on 2×2×2 k-points. Each method has one self-consistent run on each cell, on 8 other inequivalent k-points, at 400 eV, with a Gaussian smearing of 0.1 eV and the PBE PAW datasets B, Al and Cu. The runs have no spin, and no moments were tried. A periodic cell conducts perfectly by itself, so each one's conductivity, as a mean over directions, was summed with an added scattering rate η of 0.1 to 0.5 eV (a Lorentzian's half width), and fitted to 1/(ρ + aη) + cη. The result is the cells' mean ρ, and the extrapolation is our own. The atoms are at rest, so it leaves out phonons, as well as grain boundaries, surfaces, spin–orbit coupling and localisation beyond the cell.", "structures found by": "Three supercells of different shapes each had 70 Cu and 140 Al sites. In each, 6 B atoms were put at random, but at least 2.45 Å apart, on images of one place. That place is the lowest that the learned potential PET-MAD found for a lone one, by relaxing it from 8 holes and points between neighbours. Each cell was shaken and relaxed on PET-MAD, and PBEsol then relaxed its atoms and its cell. The disorder is frozen in, and wasn't annealed. We didn't calculate whether the crystal would hold so much, or would hold it in this form, so a real film may instead have other defects, clusters or a second phase.", "our tests": "We compared about 680 of our results with about 3 defects for each 100 sites, in PBEsol, with the dilute limit by another method and program, which they needn't match exactly. In hosts with ample carriers, about 530 defects with no spin gave a median of 0.99 times that limit, with four fifths between 0.78 and 1.22 times, and all between 0.3 and 2.5. Another 70 weak scatterers, whose limit is under 5 µΩ·cm, gave 0.8 to 2.3 times, and 34 that were run with spin 0.2 to 1.9. In semimetals and other hosts with few carriers, 46 gave 0.1 to 3.3 times. That leaves out the cases that we call unresolved and ten whose guests lay in another place, and no larger amount was compared. The functionals share these errors, so their spread is no bound on them.", "lab check": "This method narrowly passed its lab check on crystals. r²SCAN (or PBEsol, for three with moments) was off by a factor of 1.32 on average, where our limit for passing is 1.35, against the measured residual resistivities of 21 crystals with 2 to 26% of vacancies or solutes. It gave 0.6 to 1.3 times the measured value, but 3.5 times for one nitride whose perfect crystal is unstable. It put in the right order all ten pairs that differ only in amount, and whose measured values differ by over 20%. None had interstitials or exchanged atoms, and none was of NiAl, TiN, Ru, Mo, Rh or Ir.", "results": {"r²SCAN": {"the residual resistivity, in µΩ·cm": 15.1, "the same from each cell alone, µΩ·cm": [15.4, 13.6, 16.2], "the same from η of 0.2 to 0.6 eV, µΩ·cm": 16.4, "the same for the perfect crystal, which should give zero, µΩ·cm": 0.8, "states at the Fermi level, per eV and atom": 0.29, "the perfect crystal's states there": 0.29}, "PBEsol": {"the residual resistivity, in µΩ·cm": 13.8, "the same from each cell alone, µΩ·cm": [14.3, 12.2, 14.9], "the same from η of 0.2 to 0.6 eV, µΩ·cm": 15.0, "the same for the perfect crystal, which should give zero, µΩ·cm": 0.7, "states at the Fermi level, per eV and atom": 0.3, "the perfect crystal's states there": 0.31}, "LDA": {"the residual resistivity, in µΩ·cm": 13.6, "the same from each cell alone, µΩ·cm": [14.1, 12.0, 14.6], "the same from η of 0.2 to 0.6 eV, µΩ·cm": 14.7, "the same for the perfect crystal, which should give zero, µΩ·cm": 0.7, "states at the Fermi level, per eV and atom": 0.3, "the perfect crystal's states there": 0.31}}, "the methods' range, as % of their mean": 11, "the resistivity over the number of defects for each 100 of all the sites, µΩ·cm": {"r²SCAN": 5.3, "PBEsol": 4.8, "LDA": 4.8}, "each element's rough share of the states at the Fermi level within the atoms' spheres, in r²SCAN, %": {"Cu": 54, "Al": 44, "B": 3}, "cells with as many guests that began elsewhere (each has its own random arrangements)": {"begun at the place that a DFT search chose": {"r²SCAN": {"their mean energy over these cells', eV for each guest": -0.23, "the residual resistivity, in µΩ·cm": 15.9}, "PBEsol": {"their mean energy over these cells', eV for each guest": -0.22, "the residual resistivity, in µΩ·cm": 14.5}, "LDA": {"their mean energy over these cells', eV for each guest": -0.24, "the residual resistivity, in µΩ·cm": 14.3}}}, "the relaxed cells, in PBEsol": {"density, g/cm³": 4.47, "the perfect crystal's density, g/cm³": 4.5, "swelling over the perfect crystal with as many sites, % by volume (unsure by 0.5 points or more)": 1.5, "a guest's mean number of host atoms within 1.25 times its distance from the second nearest": {"Al": 5.0, "Cu": 3.2}, "the largest principal strain of any cell against the perfect crystal, at equal volumes, % (unsure by up to 2 points)": 1.0, "rms move of the atoms from their sites, Å": 0.15, "shortest and typical distance from an atom of the first element to the nearest of the second, Å": {"B–B": [3.46, 4.36], "B–Cu": [2.12, 2.31], "B–Al": [2.07, 2.08], "Cu–Cu": [2.36, 2.42], "Cu–Al": [2.39, 2.52], "Al–Al": [2.54, 2.71]}}, "the first cell": {"vectors, Å": [[-12.104, -6.071, 4.882], [-5.947, 11.977, -4.825], [-3.032, -9.044, -12.141]], "atoms, Å": [["B", -15.77, -4.59, -7.2], ["B", -16.04, -1.13, -4.94], ["B", -13.03, -8.08, -9.73], ["B", -4.06, -6.98, -9.73], ["B", -5.22, -1.85, -12.09], ["B", -11.06, -2.08, -2.35], ["Al", -17.14, -2.1, -9.64], ["Al", -15.6, -6.72, -7.24], ["Al", -16.34, -4.85, -9.44], ["Al", -17.77, -4.04, -7.11], ["Al", -14.11, 0.83, -12.05], ["Al", -12.99, -4.0, -9.81], ["Al", -13.03, -2.17, -12.1], ["Al", -14.09, -1.01, -9.68], ["Al", -5.5, -8.5, -9.71], ["Al", -10.07, -1.12, -12.13], ["Al", -10.03, 0.87, -14.55], ["Al", -11.12, 1.91, -12.11], ["Al", -13.68, -4.76, -7.3], ["Al", -13.05, -10.02, -4.81], ["Al", -12.97, -8.15, -7.28], ["Al", -14.14, -7.01, -4.76], ["Al", -11.08, -2.14, -9.67], ["Al", -10.01, -7.03, -7.26], ["Al", -10.02, -5.17, -9.69], ["Al", -11.04, -4.05, -7.25], ["Al", -8.24, 0.84, -12.17], ["Al", -6.99, -4.07, -9.63], ["Al", -7.31, -2.13, -12.12], ["Al", -8.16, -1.1, -9.62], ["Al", -8.06, -5.14, -7.24], ["Al", -12.97, 1.97, -9.68], ["Al", -7.06, -8.12, -7.25], ["Al", -8.09, -7.0, -4.84], ["Al", -5.08, -2.14, -9.7], ["Al", -3.95, -6.93, -7.25], ["Al", -4.0, -4.85, -9.73], ["Al", -5.03, -4.02, -7.24], ["Al", -11.13, -8.12, -4.83], ["Al", -15.95, -0.91, -7.31], ["Al", -16.02, 0.89, -9.65], ["Al", -17.07, 1.97, -7.24], ["Al", -14.01, 0.92, -7.28], ["Al", -13.03, -4.02, -4.79], ["Al", -12.96, -2.05, -7.27], ["Al", -13.9, -1.04, -4.82], ["Al", -11.08, 3.88, -9.66], ["Al", -9.98, -1.05, -7.24], ["Al", -10.03, 0.87, -9.69], ["Al", -11.06, 1.97, -7.25], ["Al", -2.01, -5.02, -7.21], ["Al", -7.25, 1.67, -9.71], ["Al", -7.15, 4.12, -12.09], ["Al", -8.07, 4.99, -9.63], ["Al", -11.1, -2.17, -4.8], ["Al", -10.03, -7.03, -2.38], ["Al", -10.03, -5.12, -4.84], ["Al", -11.09, -4.21, -2.4], ["Al", -8.07, 0.85, -7.22], ["Al", -6.99, -4.01, -4.84], ["Al", -6.98, -2.15, -7.24], ["Al", -8.02, -1.01, -4.85], ["Al", -17.61, -2.5, -4.67], ["Al", -3.95, -1.0, -7.27], ["Al", -16.09, -5.12, -4.9], ["Al", -5.03, 1.95, -7.26], ["Al", -5.03, -2.1, -4.84], ["Al", -9.96, 4.98, -7.25], ["Al", -3.98, -5.07, -4.83], ["Al", -5.08, -4.0, -2.43], ["Al", -14.16, -5.16, -2.38], ["Al", -18.97, 1.94, -4.77], ["Al", -13.05, -8.13, -2.38], ["Al", -2.02, -0.98, -4.82], ["Al", -17.06, 3.87, -4.77], ["Al", -15.99, -1.01, -2.4], ["Al", -15.99, 1.01, -4.78], ["Al", -17.08, 1.94, -2.35], ["Al", -8.12, -5.11, -2.42], ["Al", -12.96, 1.96, -4.8], ["Al", -12.97, 3.88, -7.23], ["Al", -14.07, 4.96, -4.81], ["Al", -14.05, 0.85, -2.33], ["Al", -13.06, -4.06, 0.09], ["Al", -13.2, -2.11, -2.37], ["Al", -14.08, -1.04, 0.05], ["Al", -11.05, 3.89, -4.83], ["Al", -9.56, -0.64, -2.42], ["Al", -9.95, 0.92, -4.84], ["Al", -11.04, 1.99, -2.42], ["Al", -8.01, 6.89, -7.25], ["Al", -6.91, 2.03, -4.9], ["Al", -6.97, 3.88, -7.21], ["Al", -8.03, 5.01, -4.86], ["Al", -11.15, -2.17, 0.04], ["Al", -15.99, 4.96, -2.33], ["Al", -10.04, -5.13, 0.06], ["Al", -11.12, -4.03, 2.46], ["Al", -7.76, 1.16, -2.45], ["Al", -7.04, -4.02, -0.01], ["Al", -6.95, -2.07, -2.44], ["Al", -7.99, -1.05, -0.06], ["Al", -5.0, 3.93, -4.86], ["Al", -3.9, -0.97, -2.44], ["Al", -3.91, 0.93, -4.85], ["Al", -4.98, 2.05, -2.43], ["Al", -2.01, 0.96, -2.4], ["Al", -6.93, 8.01, -4.85], ["Al", -6.89, 9.92, -7.23], ["Al", -2.07, -0.99, -0.02], ["Al", -14.08, 6.88, -2.4], ["Al", -13.05, 1.95, -0.01], ["Al", -12.99, 3.86, -2.38], ["Al", -17.13, -4.07, -12.09], ["Al", -5.11, -2.13, -0.07], ["Al", -9.97, 4.99, -2.42], ["Al", -9.98, 6.88, -4.84], ["Al", -11.08, 7.93, -2.4], ["Al", -14.13, -5.14, -12.21], ["Al", -13.03, -10.21, -9.73], ["Al", -9.92, 0.86, 0.02], ["Al", -14.53, -6.63, -9.91], ["Al", -8.05, 6.89, -2.45], ["Al", -6.92, 2.03, 0.02], ["Al", -6.95, 3.93, -2.44], ["Al", -11.1, -4.08, -12.12], ["Al", -17.12, 3.88, 0.08], ["Al", -3.94, 5.03, -2.47], ["Al", -16.01, 0.87, 0.07], ["Al", -8.14, -1.03, -14.61], ["Al", -10.91, -8.13, -9.72], ["Al", -16.04, -1.07, -12.09], ["Al", -10.07, -11.16, -9.71], ["Al", -11.12, -10.07, -7.22], ["Al", -8.05, -5.13, -12.13], ["Al", -7.29, -10.31, -9.7], ["Al", -3.96, 0.96, 0.0], ["Al", -8.09, -7.05, -9.7], ["Al", -17.16, -8.16, -9.64], ["Al", -3.91, -6.93, -12.16], ["Al", -13.02, -2.06, 2.46], ["Al", -5.04, -4.01, -12.18], ["Al", -14.13, -11.07, -7.31], ["Al", -19.12, -4.04, -9.65], ["Al", -19.02, -2.16, -12.09], ["Al", -19.98, -1.04, -9.69], ["Cu", -18.26, -6.24, -8.42], ["Cu", -6.12, -0.24, -10.9], ["Cu", -15.1, -3.09, -10.88], ["Cu", -15.03, -2.97, -8.45], ["Cu", -12.07, -0.16, -13.33], ["Cu", -12.05, -0.11, -10.9], ["Cu", -15.08, -9.01, -6.1], ["Cu", -15.1, -9.07, -3.61], ["Cu", -12.1, -6.16, -8.55], ["Cu", -12.06, -6.1, -6.06], ["Cu", -9.09, -3.17, -10.87], ["Cu", -9.04, -3.13, -8.44], ["Cu", -9.08, -9.06, -6.04], ["Cu", -15.02, 2.95, -8.45], ["Cu", -5.97, -6.15, -8.49], ["Cu", -6.02, -6.07, -6.06], ["Cu", -18.06, -0.07, -8.41], ["Cu", -17.96, -0.15, -5.96], ["Cu", -15.2, -2.93, -6.01], ["Cu", -15.14, -3.08, -3.64], ["Cu", -12.01, -0.07, -8.48], ["Cu", -11.99, -0.07, -6.02], ["Cu", -9.1, 2.93, -10.91], ["Cu", -9.04, 2.92, -8.47], ["Cu", -12.09, -6.09, -3.61], ["Cu", -12.09, -6.09, -1.15], ["Cu", -9.04, -3.06, -6.0], ["Cu", -9.06, -3.02, -3.6], ["Cu", -6.0, -0.12, -8.48], ["Cu", -5.99, -0.07, -6.07], ["Cu", -6.05, -6.04, -3.63], ["Cu", -12.02, 5.94, -6.03], ["Cu", -2.98, -3.02, -6.04], ["Cu", -2.99, -3.04, -3.62], ["Cu", -5.95, 5.92, -8.47], ["Cu", -5.96, 5.95, -6.07], ["Cu", -15.01, 2.92, -6.02], ["Cu", -15.01, 2.91, -3.57], ["Cu", -15.1, -3.11, -1.19], ["Cu", -2.97, 2.99, -3.63], ["Cu", -11.94, -0.13, -3.57], ["Cu", -11.94, -0.12, -1.18], ["Cu", -9.0, 2.93, -6.05], ["Cu", -8.99, 2.98, -3.64], ["Cu", -12.08, -6.09, 1.29], ["Cu", -12.09, -6.06, 3.71], ["Cu", -9.11, -3.02, -1.24], ["Cu", -9.06, -3.07, 1.18], ["Cu", -5.93, -0.03, -3.66], ["Cu", -5.92, -0.02, -1.23], ["Cu", -8.97, 8.95, -6.04], ["Cu", -9.02, 8.9, -3.63], ["Cu", -15.04, 2.91, -1.13], ["Cu", -18.12, -6.09, -10.83], ["Cu", -12.02, 5.91, -3.6], ["Cu", -12.05, 5.93, -1.17], ["Cu", -12.01, -0.01, 1.23], ["Cu", -14.96, -8.96, -8.54], ["Cu", -9.01, 2.96, -1.2], ["Cu", -12.1, -6.16, -10.93], ["Cu", -5.99, 5.96, -3.67], ["Cu", -9.08, -3.12, -13.38], ["Cu", -12.09, -12.11, -8.49], ["Cu", -12.12, -12.06, -6.05], ["Cu", -9.07, -9.11, -10.95], ["Cu", -9.1, -9.12, -8.46], ["Cu", -2.95, 3.03, -1.19], ["Cu", -5.94, -6.09, -10.89], ["Cu", -9.06, 3.01, -15.72], ["Cu", -9.11, 2.99, -13.34]]}, "run_times": ["relaxations with the learned potential PET-MAD, and not DFT, 5 runs (55 to 216 atoms): 43 to 1,336 s each on 4 vCPUs (AMD EPYC).", "PBEsol relaxation, in VASP, 6 runs (210 to 216 atoms): 521 to 6,713 s each on 32 vCPUs (AMD EPYC, Intel Xeon).", "r²SCAN single point with optical matrix elements, in VASP, 6 runs (210 to 216 atoms): 1,583 to 4,116 s each on 32 vCPUs (AMD EPYC, Intel Xeon).", "PBEsol single point with optical matrix elements, in VASP, 6 runs (210 to 216 atoms): 1,181 to 3,729 s each on 32 vCPUs (AMD EPYC, Intel Xeon).", "LDA single point with optical matrix elements, in VASP, 6 runs (210 to 216 atoms): 894 to 1,947 s each on 32 vCPUs (AMD EPYC, Intel Xeon)."]}